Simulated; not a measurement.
{"material": "amorphous Y₀.₈Si₀.₂O₁.₆ on monolayer WS₂", "family": "amorphous insulators on monolayer channels", "design": {"channel": "WS2", "host": "Y", "guest": "Si", "share": 0.2, "nitrogen": 0}, "what": "one periodic stack of amorphous Y₀.₈Si₀.₂O₁.₆ and monolayer WS₂, with two interfaces", "formula": "W12Y36H8O76S24Si9", "method": "A stack is periodic, with one perfect trigonal prismatic sheet of 12 formula units between the two faces of a film of the insulator. The film was melted and quenched alone by the learned potential PET-MAD, with every mass set to 25 u, and four hydrogens on each face, which extra anions balance (two H₂O in an oxide). Restraints kept it within 21 Å, the anions apart, and each hydrogen on an anion near its face. That potential, with D3's dispersion, laid the sheet on the film and set the stack's height. Then r²SCAN+rVV10 relaxed its atoms for up to about eight steps at Γ, and r²SCAN at one other k-point lined up the sheet and the film's middle by the potentials at their atoms. The insulator's edges are medians over 6 cells of the glass alone, which PET-MAD quenched and r²SCAN relaxed. They are from PBE0 with 1/ε∞ of exact exchange, in one snapshot of PET-MAD's zero-point and 300 K vibrations. The sheet is cut from the 2H crystal, as r²SCAN+rVV10 relaxes that. Its edges are the free sheet's in HSE06, each moved as spin–orbit coupling moves r²SCAN's. The code is our DFT code, but for the crystal, the spin–orbit shifts and the glass's ε∞, which are VASP's.", "check_against_measurements": {"summary": "This method failed its check, against 20 barriers for holes by photoemission on MoS₂ and WS₂ of one or more layers. A change of insulator was 1.31 eV off (root mean square), where 0.5 was allowed and predicting no change gives 1.28. The values were 1.0 eV off, and the worst, one each of TiO₂ and ZnO, 2.5 eV. Three changes of channel on silica were 0.95 eV off, against 0.57. Six conduction edges by internal photoemission were from 0.4 eV too low to 1.4 eV too high. These figures are from before hydrogen was tethered to the anions in the melt. The channel's gap, which the barrier for electrons subtracts, is unchecked, as are the density, the permittivity and the bonds.", "properties": {}}, "caveats": ["The barriers rest on the dipoles of the film's faces, which the potential and the assumed amount of hydrogen set, and the standard errors leave that out. The potential feels no long-range field, and nothing keeps a film unpolarised. So a stack's barriers are for the film's middle, between faces whose own can differ by 2 eV. An insulator that is grown on a sheet may meet it quite differently, and its screening of the sheet's gap isn't included.", "A stack has a gap if r²SCAN gives it over 0.3 eV at its one k-point. The others are averaged in, and the mean is unsound if they are the majority.", "By our own rule, a cell is partly crystallised if its cations' strongest Bragg peak is over half a perfect crystal's. Glassy ones have 0.15 to 0.4 of it, and some lie between.", "The hybrid's gaps of these glasses can miss those of real films by about 2 eV either way. Silica's is 9.9 eV against a measured 8.9 (Afanas'ev and Stesmans, 2000).", "The quick quench leaves defects in some films, such as molecules of water, or silicon with under four anions."], "against_photoemission": "This very pair wasn't compared. In the check's Y₂O₃ on monolayer WS₂, the barrier for holes is 1.40 eV below one group's measured value. This design may miss by another amount.", "this_stack": {"electron_barrier_ev": 3.592, "hole_barrier_ev": 0.589, "r2scan_gap_at_one_k_point_ev": 1.181}, "mean_of_all_stacks": {"electron_barrier_ev": 3.107, "hole_barrier_ev": 1.074, "percent_with_a_gap": 100.0}, "partly_crystallised": false, "strongest_bragg_peak_of_the_cations": 0.337, "closest_pair_across_without_hydrogen": {"atoms": "S–O", "angstrom": 2.94}, "hydrogens_on_no_anion": 0, "quench_ps": 14.7, "structure_from_learned_potential": {"lattice_angstrom": [[10.97, 0.0, 0.0], [-5.485, 9.5, 0.0], [0.0, 0.0, 24.323]], "sites_fractional": [["W", 0.1909, 0.6843, 0.0578], ["S", 0.8567, 0.3499, 0.9938], ["S", 0.857, 0.351, 0.1222], ["W", 0.3597, 0.0186, 0.0593], ["S", 0.0253, 0.6857, 0.9932], ["S", 0.024, 0.6834, 0.1221], ["W", 0.1926, 0.1857, 0.0594], ["S", 0.8593, 0.851, 0.9928], ["S", 0.8552, 0.8492, 0.1212], ["W", 0.3567, 0.5165, 0.057], ["S", 0.0262, 0.1842, 0.9949], ["S", 0.0234, 0.1853, 0.1211], ["W", 0.5238, 0.851, 0.0561], ["S", 0.1892, 0.517, 0.9935], ["S", 0.1909, 0.5175, 0.1214], ["W", 0.5242, 0.3507, 0.0582], ["S", 0.1931, 0.0189, 0.9975], ["S", 0.1896, 0.0169, 0.1234], ["W", 0.6912, 0.6838, 0.0564], ["S", 0.3563, 0.3486, 0.9938], ["S", 0.3588, 0.3535, 0.1229], ["W", 0.8567, 0.0161, 0.0568], ["S", 0.5238, 0.6835, 0.9919], ["S", 0.524, 0.6847, 0.1201], ["W", 0.6902, 0.1844, 0.0577], ["S", 0.3559, 0.8518, 0.9932], ["S", 0.3592, 0.8506, 0.1218], ["W", 0.8574, 0.5172, 0.0575], ["S", 0.523, 0.1838, 0.994], ["S", 0.5259, 0.1856, 0.1234], ["W", 0.0233, 0.8499, 0.0585], ["S", 0.6906, 0.5157, 0.9929], ["S", 0.6914, 0.5195, 0.1217], ["W", 0.0233, 0.3514, 0.0578], ["S", 0.6917, 0.0188, 0.9922], ["S", 0.6898, 0.0161, 0.1203], ["O", 0.6794, 0.4366, 0.7416], ["Y", 0.9614, 0.899, 0.6], ["Y", 0.5655, 0.7171, 0.8549], ["Y", 0.6053, 0.8874, 0.385], ["Si", 0.7214, 0.9426, 0.2585], ["O", 0.1752, 0.9144, 0.5873], ["Y", 0.1514, 0.145, 0.4095], ["Y", 0.6661, 0.6182, 0.2965], ["O", 0.0667, 0.5311, 0.5956], ["O", 0.2636, 0.8621, 0.6828], ["Y", 0.4466, 0.1223, 0.3987], ["Y", 0.8253, 0.1985, 0.8358], ["O", 0.0732, 0.4608, 0.4656], ["O", 0.8158, 0.3978, 0.3737], ["Y", 0.2476, 0.7395, 0.42], ["O", 0.3882, 0.28, 0.378], ["O", 0.7893, 0.5872, 0.5399], ["Y", 0.5585, 0.8371, 0.5323], ["O", 0.475, 0.7697, 0.6739], ["O", 0.656, 0.778, 0.2467], ["O", 0.4897, 0.1223, 0.7341], ["O", 0.4112, 0.9827, 0.8269], ["O", 0.7032, 0.0609, 0.7499], ["O", 0.6172, 0.6678, 0.4885], ["O", 0.6046, 0.5557, 0.8353], ["Y", 0.3375, 0.9883, 0.5199], ["O", 0.95, 0.5267, 0.693], ["O", 0.9079, 0.7405, 0.6615], ["Y", 0.3773, 0.5198, 0.6309], ["O", 0.0372, 0.2333, 0.8658], ["Y", 0.3074, 0.0851, 0.6554], ["O", 0.6155, 0.4064, 0.2732], ["Y", 0.1446, 0.1295, 0.8146], ["Y", 0.7699, 0.496, 0.8238], ["O", 0.6948, 0.3401, 0.6331], ["O", 0.6209, 0.009, 0.2456], ["O", 0.2738, 0.1141, 0.4715], ["Y", 0.3362, 0.2938, 0.5297], ["O", 0.7415, 0.9747, 0.465], ["O", 0.6447, 0.2409, 0.8254], ["Y", 0.1417, 0.4888, 0.7987], ["O", 0.4403, 0.5061, 0.3175], ["O", 0.9555, 0.6877, 0.8106], ["O", 0.2055, 0.3576, 0.2528], ["O", 0.3916, 0.2211, 0.8136], ["O", 0.1088, 0.9857, 0.8833], ["O", 0.2485, 0.9241, 0.383], ["O", 0.4463, 0.1201, 0.2996], ["Si", 0.9347, 0.5633, 0.3681], ["Si", 0.5701, 0.7348, 0.7139], ["Y", 0.1677, 0.8376, 0.8439], ["O", 0.6414, 0.1102, 0.372], ["O", 0.7073, 0.7548, 0.5864], ["Y", 0.4749, 0.4956, 0.4169], ["Y", 0.7845, 0.2267, 0.44], ["Si", 0.8851, 0.0236, 0.5006], ["Y", 0.6956, 0.2575, 0.2953], ["O", 0.6551, 0.6995, 0.3805], ["O", 0.3236, 0.6873, 0.2322], ["O", 0.4624, 0.9364, 0.5753], ["Y", 0.7222, 0.5407, 0.6584], ["Y", 0.9845, 0.5779, 0.5158], ["O", 0.1523, 0.1128, 0.3132], ["O", 0.7367, 0.8461, 0.722], ["O", 0.3259, 0.6022, 0.8679], ["Si", 0.1694, 0.4242, 0.4278], ["Y", 0.0014, 0.2973, 0.557], ["O", 0.9244, 0.3388, 0.7712], ["O", 0.1954, 0.7528, 0.5086], ["O", 0.3813, 0.6508, 0.5671], ["O", 0.1578, 0.9556, 0.7762], ["O", 0.8956, 0.3022, 0.2691], ["O", 0.8769, 0.0306, 0.2246], ["O", 0.0979, 0.3214, 0.3741], ["O", 0.3435, 0.3059, 0.6846], ["O", 0.7449, 0.9335, 0.8293], ["O", 0.0917, 0.6019, 0.3479], ["O", 0.2105, 0.7111, 0.7814], ["Y", 0.3987, 0.9108, 0.2692], ["Y", 0.6336, 0.3192, 0.5446], ["Y", 0.4537, 0.4105, 0.7617], ["O", 0.8718, 0.0602, 0.5646], ["O", 0.9337, 0.9072, 0.5037], ["O", 0.4918, 0.7164, 0.7735], ["O", 0.5543, 0.5858, 0.6963], ["Si", 0.034, 0.4678, 0.6587], ["Y", 0.9954, 0.1955, 0.295], ["O", 0.9574, 0.6365, 0.4303], ["Y", 0.1128, 0.2444, 0.6906], ["Y", 0.0853, 0.8901, 0.3252], ["O", 0.3039, 0.568, 0.4037], ["O", 0.5312, 0.3951, 0.4818], ["Y", 0.2735, 0.5611, 0.3094], ["Si", 0.6575, 0.6202, 0.546], ["O", 0.7875, 0.9889, 0.32], ["Y", 0.0499, 0.759, 0.7256], ["O", 0.9436, 0.2951, 0.6514], ["O", 0.5395, 0.4845, 0.5832], ["O", 0.4133, 0.1773, 0.5767], ["O", 0.9366, 0.4367, 0.8679], ["Si", 0.4822, 0.1425, 0.802], ["Y", 0.8361, 0.7542, 0.4342], ["Si", 0.7891, 0.9782, 0.7642], ["O", 0.992, 0.1763, 0.4737], ["O", 0.1755, 0.8544, 0.2473], ["O", 0.5771, 0.1624, 0.4761], ["Y", 0.7408, 0.2732, 0.7104], ["O", 0.2574, 0.3633, 0.4601], ["O", 0.4578, 0.862, 0.4539], ["O", 0.8391, 0.3418, 0.5204], ["O", 0.9783, 0.9338, 0.3915], ["O", 0.0943, 0.056, 0.6596], ["O", 0.8822, 0.6595, 0.3333], ["O", 0.1843, 0.4999, 0.6862], ["O", 0.2261, 0.3479, 0.7757], ["Y", 0.4109, 0.8758, 0.744], ["Y", 0.3785, 0.2853, 0.2895], ["Y", 0.2738, 0.7595, 0.6045], ["O", 0.4066, 0.7922, 0.3381], ["O", 0.199, 0.3296, 0.5916], ["O", 0.9572, 0.0856, 0.7607], ["H", 0.3968, 0.6849, 0.2112], ["H", 0.8761, 0.0646, 0.1883], ["H", 0.1284, 0.7739, 0.2239], ["H", 0.1946, 0.384, 0.2161], ["H", 0.1101, 0.0067, 0.9216], ["H", 0.0487, 0.2341, 0.9051], ["H", 0.2922, 0.5619, 0.9038], ["H", 0.9536, 0.4512, 0.9069]]}, "structure_after_r2scan": {"lattice_angstrom": [[10.97, 0.0, 0.0], [-5.485, 9.5, 0.0], [0.0, 0.0, 24.323]], "sites_fractional": [["W", 0.2125, 0.7022, 0.0614], ["S", 0.879, 0.3683, 0.9989], ["S", 0.8787, 0.3688, 0.1269], ["W", 0.3803, 0.036, 0.062], ["S", 0.0458, 0.7027, 0.9968], ["S", 0.0459, 0.7023, 0.126], ["W", 0.214, 0.2025, 0.0619], ["S", 0.88, 0.8691, 0.9964], ["S", 0.8779, 0.8678, 0.1255], ["W", 0.3784, 0.535, 0.0605], ["S", 0.0473, 0.2026, 0.9975], ["S", 0.0461, 0.2018, 0.1255], ["W", 0.5445, 0.868, 0.0598], ["S", 0.2105, 0.5346, 0.9968], ["S", 0.2128, 0.5355, 0.1259], ["W", 0.5463, 0.3693, 0.0615], ["S", 0.2155, 0.0369, 0.9983], ["S", 0.2131, 0.0358, 0.1269], ["W", 0.7125, 0.702, 0.0604], ["S", 0.3792, 0.3678, 0.9966], ["S", 0.3803, 0.3705, 0.1262], ["W", 0.8786, 0.0347, 0.0608], ["S", 0.5454, 0.7011, 0.995], ["S", 0.5452, 0.702, 0.1244], ["W", 0.7115, 0.2023, 0.0616], ["S", 0.3774, 0.8692, 0.9963], ["S", 0.3801, 0.8686, 0.1257], ["W", 0.879, 0.5358, 0.0618], ["S", 0.5457, 0.2025, 0.9969], ["S", 0.5463, 0.2031, 0.1268], ["W", 0.0463, 0.8695, 0.0617], ["S", 0.7128, 0.5344, 0.9965], ["S", 0.7125, 0.537, 0.1261], ["W", 0.0459, 0.369, 0.062], ["S", 0.7128, 0.037, 0.9959], ["S", 0.7096, 0.0336, 0.1239], ["O", 0.6668, 0.4228, 0.738], ["Y", 0.9577, 0.8908, 0.5992], ["Y", 0.5614, 0.7062, 0.851], ["Y", 0.6068, 0.8843, 0.3871], ["Si", 0.715, 0.9383, 0.2586], ["O", 0.1707, 0.9047, 0.5862], ["Y", 0.1446, 0.1386, 0.4083], ["Y", 0.6658, 0.6173, 0.2963], ["O", 0.0618, 0.5257, 0.5949], ["O", 0.2539, 0.8537, 0.683], ["Y", 0.4454, 0.1257, 0.399], ["Y", 0.8129, 0.1951, 0.8349], ["O", 0.0657, 0.4535, 0.4652], ["O", 0.8179, 0.3946, 0.3711], ["Y", 0.2479, 0.7358, 0.4181], ["O", 0.3783, 0.2761, 0.3769], ["O", 0.7866, 0.5898, 0.5345], ["Y", 0.5533, 0.8312, 0.533], ["O", 0.467, 0.7647, 0.6722], ["O", 0.6578, 0.7757, 0.2441], ["O", 0.476, 0.1124, 0.733], ["O", 0.3952, 0.9741, 0.8263], ["O", 0.6953, 0.0576, 0.7508], ["O", 0.6063, 0.6609, 0.4872], ["O", 0.5989, 0.5453, 0.8312], ["Y", 0.3372, 0.9811, 0.5187], ["O", 0.9431, 0.5224, 0.6917], ["O", 0.8971, 0.731, 0.6595], ["Y", 0.372, 0.5124, 0.6292], ["O", 0.0325, 0.2441, 0.8631], ["Y", 0.3048, 0.0774, 0.6537], ["O", 0.614, 0.4079, 0.2716], ["Y", 0.134, 0.1263, 0.8141], ["Y", 0.7636, 0.4841, 0.8196], ["O", 0.6904, 0.334, 0.6304], ["O", 0.6083, 0.9974, 0.2474], ["O", 0.2703, 0.1019, 0.4674], ["Y", 0.3286, 0.2834, 0.5278], ["O", 0.7366, 0.9692, 0.4669], ["O", 0.6287, 0.23, 0.8242], ["Y", 0.1396, 0.4833, 0.7913], ["O", 0.4397, 0.5051, 0.317], ["O", 0.9475, 0.6793, 0.8084], ["O", 0.1996, 0.3546, 0.2527], ["O", 0.377, 0.212, 0.8123], ["O", 0.1023, 0.9844, 0.8859], ["O", 0.2608, 0.9191, 0.3702], ["O", 0.4513, 0.1305, 0.2989], ["Si", 0.9361, 0.5609, 0.3652], ["Si", 0.5633, 0.7306, 0.7118], ["Y", 0.1538, 0.8335, 0.8419], ["O", 0.6378, 0.1055, 0.3708], ["O", 0.7003, 0.7522, 0.5844], ["Y", 0.4692, 0.4926, 0.4159], ["Y", 0.7839, 0.2242, 0.4387], ["Si", 0.8809, 0.0199, 0.5021], ["Y", 0.693, 0.258, 0.2942], ["O", 0.6561, 0.6948, 0.3806], ["O", 0.3339, 0.6988, 0.2328], ["O", 0.4581, 0.9314, 0.5764], ["Y", 0.7127, 0.5314, 0.6572], ["Y", 0.9815, 0.5748, 0.5142], ["O", 0.1448, 0.1076, 0.3115], ["O", 0.7296, 0.8446, 0.7201], ["O", 0.3224, 0.5792, 0.8637], ["Si", 0.1603, 0.4154, 0.4271], ["Y", 0.9964, 0.2947, 0.5563], ["O", 0.91, 0.3466, 0.7739], ["O", 0.1921, 0.7474, 0.5062], ["O", 0.3742, 0.6438, 0.5664], ["O", 0.1426, 0.9507, 0.7759], ["O", 0.8816, 0.2831, 0.261], ["O", 0.8663, 0.0319, 0.2214], ["O", 0.0826, 0.3105, 0.3745], ["O", 0.3407, 0.2989, 0.681], ["O", 0.7399, 0.9259, 0.8282], ["O", 0.0923, 0.5974, 0.3447], ["O", 0.2029, 0.7063, 0.782], ["Y", 0.3923, 0.9136, 0.2806], ["Y", 0.6282, 0.314, 0.5424], ["Y", 0.4458, 0.4, 0.7589], ["O", 0.8718, 0.0585, 0.5661], ["O", 0.9308, 0.9043, 0.5037], ["O", 0.4848, 0.7115, 0.7715], ["O", 0.5479, 0.5811, 0.6948], ["Si", 0.0275, 0.4629, 0.6581], ["Y", 0.9899, 0.1904, 0.2947], ["O", 0.9585, 0.6341, 0.4273], ["Y", 0.1091, 0.2341, 0.6866], ["Y", 0.0786, 0.8847, 0.3223], ["O", 0.2946, 0.558, 0.4025], ["O", 0.5214, 0.3843, 0.4793], ["Y", 0.2759, 0.5611, 0.308], ["Si", 0.6524, 0.6176, 0.5443], ["O", 0.7843, 0.9813, 0.3198], ["Y", 0.0409, 0.7548, 0.7237], ["O", 0.939, 0.2901, 0.6515], ["O", 0.5371, 0.48, 0.5813], ["O", 0.4075, 0.1705, 0.5742], ["O", 0.8883, 0.4127, 0.8757], ["Si", 0.4677, 0.1334, 0.8008], ["Y", 0.8333, 0.7476, 0.4358], ["Si", 0.7818, 0.9749, 0.7634], ["O", 0.9855, 0.1713, 0.4737], ["O", 0.1776, 0.8536, 0.2456], ["O", 0.5757, 0.1576, 0.4748], ["Y", 0.7315, 0.2642, 0.7078], ["O", 0.2487, 0.3544, 0.4592], ["O", 0.4538, 0.8597, 0.4547], ["O", 0.8349, 0.3389, 0.519], ["O", 0.9795, 0.924, 0.3917], ["O", 0.0905, 0.0438, 0.6596], ["O", 0.8824, 0.6538, 0.3291], ["O", 0.1774, 0.4958, 0.687], ["O", 0.2176, 0.3374, 0.7708], ["Y", 0.4012, 0.8683, 0.7441], ["Y", 0.3754, 0.2846, 0.289], ["Y", 0.2677, 0.7537, 0.6048], ["O", 0.4119, 0.7812, 0.3408], ["O", 0.193, 0.322, 0.5907], ["O", 0.9491, 0.086, 0.7595], ["H", 0.4263, 0.7153, 0.2221], ["H", 0.8607, 0.102, 0.1993], ["H", 0.1414, 0.7657, 0.2262], ["H", 0.1881, 0.3825, 0.2164], ["H", 0.05, 0.9817, 0.9178], ["H", 0.0575, 0.2691, 0.9011], ["H", 0.2877, 0.5203, 0.8958], ["H", 0.9063, 0.4333, 0.9141]]}, "definitions": "The barrier for holes is the channel's valence edge less the insulator's, and that for electrons is the insulator's conduction edge less the channel's. By our own rule, the glass's valence edge passes over one filled level for every 20 anions, which in oxides usually puts it 0.2 to 0.7 eV under the highest, and with nitrogen can put it further. Its conduction edge passes over up to as many empty levels that are spread over fewer than ten atoms.", "run_times": ["r²SCAN and HSE06 on the channel in our DFT code, 2 runs (3 to 12 atoms): 22 to 28 s each on 16 vCPUs (AMD EPYC, Intel Xeon).", "melt, quench and vibrations of the glass with PET-MAD, 6 runs (104 atoms): 2,905 to 3,006 s each on 4 vCPUs (AMD EPYC).", "r²SCAN relaxation of the glass in our DFT code, 6 runs (104 atoms): 149 to 583 s each on 16 vCPUs (AMD EPYC, Intel Xeon).", "levels of the glass in our DFT code, once with HSE06 and twice with dielectric-dependent PBE0, 6 runs (104 atoms): 224 to 432 s each on 16 vCPUs (AMD EPYC, Intel Xeon).", "melt and quench of the film with PET-MAD, 16 runs (129 atoms): 1,151 to 1,477 s each on 4 vCPUs (AMD EPYC, Intel Xeon).", "relaxation of the sheet on the film with PET-MAD and D3, 16 runs (165 atoms): 363 to 841 s each on 4 vCPUs (AMD EPYC).", "r²SCAN+rVV10 relaxation of the stack in our DFT code, 16 runs (165 atoms): 59 to 158 s each on 16 vCPUs (AMD EPYC, Intel Xeon)."]}